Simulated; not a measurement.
{"formula": "Na5PS4Cl2", "space_group": "Amm2", "property": "band gap", "method": {"name": "HSE06, without phonons or spin–orbit coupling, but for the values that name the coupling", "program": "dft", "known_error": "In our tests on 150 semiconductors to which it gave 1 to 4 eV, HSE06 missed the measured gap by 0.3 eV on average, and was up to about 1 eV too narrow in ionic ones."}, "notes": ["Coordinates of k are in the reciprocal axes of the conventional cell."], "structure": {"cell": {"a": 8.069, "b": 10.643, "c": 6.688}, "sites": [["Na", "2a", 0, 0, 0], ["Na", "8f", 0.2577, 0.1957, 0.4876], ["P", "2b", 0.5, 0, 0.9764], ["S", "4c", 0.2944, 0, 0.7952], ["S", "4e", 0.5, 0.1548, 0.1602], ["Cl", "4d", 0, 0.1997, 0.2314]], "relaxed_in": "r²SCAN", "starting_structure": "a calculated one, made by putting other elements into a structure from the Materials Project or the Crystallography Open Database and relaxing it with the learned potential PET-OMat"}, "values": {"band_gap_eV": 3.92, "gap_type": "indirect", "valence_top_at": "zone-boundary point k = (0.5, 1, 0)", "conduction_bottom_at": "zone-boundary point k = (0, 1, 0)", "least_direct_gap_eV": 3.95, "least_direct_gap_at": "zone-boundary point k = (0, 1, 0)", "band_gap_with_spin_orbit_eV": 3.92}, "ground_state": {"method": "r²SCAN", "program": "dft", "energy_above_hull_meV_per_atom": 40, "band_gap_eV": 3.13, "magnetic_order": "none"}, "notes_on_the_results": {"notes": ["Spin–orbit coupling doesn't change the gap in r²SCAN on this structure, and so is taken not to change HSE06's."]}, "run_times": {"this_property": ["HSE06 single point with band energies (12 atoms, 3×3×3 k-mesh, bands at 4 k-points): 17 s on 16 vCPUs (Intel Xeon).", "r²SCAN+SOC single point with band energies (12 atoms, 45 k-points, with a search for the band edges over many further k-points): 47 s on 16 vCPUs (Intel Xeon).", "Together these used 17 vCPU-minutes.", "Of these, the runs added for a study of the band edges with spin–orbit coupling (methods run: r²SCAN+SOC) used 13 vCPU-minutes.", "A calculation may also rest on runs that weren't added for it."]}}